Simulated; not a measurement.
{"formula": "Mn3AlO6", "space_group": "P-1", "property": "orbital make-up of the electronic states", "method": {"name": "r²SCAN+U (U = 1.7 eV on Mn), with Löwdin's projections of the states", "program": "our DFT code", "known_error": "In our tests on eleven compounds of Cr to Ni, VASP's U, which acts on other orbitals than our DFT code's, gave the d states 1 to 9 points more of the valence edge, in one made the lowest empty state another band's, and moved the d states' centre up by up to 0.4 eV and the anion's p down by up to 0.6 in the five where those were compared, while another choice of orbitals often changes a share by 10 to 60% of itself."}, "notes": ["Our DFT code projects the states on free atoms' orbitals, made orthogonal by Löwdin's method, and our own script averages over energy, so counts and shares are approximate.", "A shell's centre is the mean energy of the middle 80% of its filled states, over all its element's atoms, and its marks are the means around their 10% and 90% points. Its count includes its share of the bonds, so a formally empty shell has one too.", "What a shell has below the lowest energy that is counted, as in the 2s bands of N, O and F, is left out, so its count can be short.", "Energies are from the Fermi level, and states are counted down to −12 eV. A shell may have gaps between its marks, so its centre is a mean and needn't be a level. Weight in a distant band can pull a mark far out, and the centre too.", "The U lowers the filled states of the shell that it acts on and raises the empty ones, so these figures depend on its size.", "Densities of states are of both spins, and are converged to about 5%, except beside narrow peaks and in dips. Those at the Fermi level are averaged over about 0.1 eV, so beside a steep edge they take in its tail.", "The rest of the states lies in shells that aren't named, such as most elements' outer s, or in no orbital, as between the atoms. Most metals' empty p shells aren't projected on, so their neighbours' counts and shares take in part of that weight.", "The remaining notes are on the crystal's structure and ground state.", "r²SCAN+U can choose the wrong magnetic order, or give one to a crystal that really has none."], "caution": "The crystal's structure or ground state is in some doubt; see the notes after the results.", "structure": {"cell": {"a": 5.812, "b": 5.941, "c": 14.533, "alpha": 86.54, "beta": 89.28, "gamma": 60.91}, "sites": [["Mn", "1a", 0, 0, 0], ["Mn", "1c", 0, 0.5, 0], ["Mn", "1d", 0.5, 0, 0], ["Mn", "1h", 0.5, 0.5, 0.5], ["Mn", "2i", 0.1467, 0.1967, 0.1749], ["Mn", "2i", 0.1724, 0.6481, 0.6643], ["Mn", "2i", 0.3164, 0.3482, 0.3369], ["Mn", "2i", 0.3172, 0.8564, 0.3326], ["Al", "2i", 0.177, 0.161, 0.5549], ["Al", "2i", 0.4918, 0.5015, 0.1306], ["O", "2i", 0.0036, 0.0541, 0.2638], ["O", "2i", 0.0089, 0.4897, 0.2704], ["O", "2i", 0.1602, 0.1831, 0.9446], ["O", "2i", 0.1614, 0.6799, 0.4096], ["O", "2i", 0.1697, 0.6621, 0.9054], ["O", "2i", 0.1753, 0.1833, 0.4319], ["O", "2i", 0.3192, 0.3404, 0.0914], ["O", "2i", 0.3343, 0.8261, 0.0763], ["O", "2i", 0.3438, 0.82, 0.5924], ["O", "2i", 0.3464, 0.3239, 0.5945], ["O", "2i", 0.4362, 0.0516, 0.2613], ["O", "2i", 0.4714, 0.5161, 0.2526]], "relaxed_in": "r²SCAN+U (U = 1.7 eV on Mn)", "starting_structure": "a calculated one from the Materials Project"}, "values": {"filled_shells": {"Mn 3d": {"electrons_per_atom": 4.9, "centre_eV": -4.4, "lower_mark_eV": -6.8, "upper_mark_eV": -1.7}, "Al 3p": {"electrons_per_atom": 0.6, "centre_eV": -5.46, "lower_mark_eV": -7.1, "upper_mark_eV": -2.7}, "O 2p": {"electrons_per_atom": 5.1, "centre_eV": -4.49, "lower_mark_eV": -6.8, "upper_mark_eV": -2.2}}, "states_at_the_fermi_level_per_eV_per_atom": 0.11, "mean_states_per_eV_per_atom_in_ranges_from_the_fermi_level": {"−1.5 to 0 eV": 0.19, "−0.3 to 0 eV": 0.078, "0 to 0.3 eV": 0.084, "0 to 1.5 eV": 0.16}, "shares_at_the_fermi_level_percent": {"O 2p": 47, "Mn 3d": 47, "Al 3p": 1, "the rest": 4}, "states_at_the_fermi_level_per_eV_per_atom_of_its_element": {"Mn 3d": 0.17, "Al 3p": 0.013, "O 2p": 0.087}}, "ground_state": {"method": "r²SCAN+U", "program": "our DFT code", "energy_above_hull_meV_per_atom": 89, "magnetic_order": "ferrimagnetic", "kind_of_order_is_decided_in_this_method": false}, "notes_on_the_results": {"notes": ["Within 1.5 eV of the Fermi level the density of states, per eV and atom and averaged over about 0.1 eV, is highest (0.45) at +1.35 eV. Unaveraged, it is under 0.002, as in a gap or a very light band, from about +0.28 to +0.63 eV.", "The remaining notes are on the crystal's structure and ground state.", "The electrons with a U may settle in several states, and this is the lowest that a search found in this cell.", "The ground state's Fermi level lies about 0.3 eV below a gap of about 0.4 eV, with 1 hole between them for every 40 atoms.", "The crystal comes out as a metal with its U, which suits insulators: a U favours moments, and an order of charges or orbitals that would open a gap can be missed.", "Another order lies too close to the ground state for the kind of order to be decided.", "r²SCAN+U can leave a compound of trivalent Mn without a gap, and in another magnetic order, where the real one is an insulating antiferromagnet.", "The search for its ground state included starts in which octahedra of Mn had been given a Jahn–Teller distortion, and the lowest state came from those. Other distortions weren't searched for, so the crystal may be unstable against one.", "Its competing phases had fewer starts in their searches, so one with Mn may have a lower state too, which would raise the energy above the hull."]}, "run_times": {"this_property": ["Our DFT code, r²SCAN+U single point with density of states (40 atoms, 147 k-points, 845-point k-mesh for the density of states, spin-polarised): 21 min on 16 vCPUs (Intel Xeon)."]}}